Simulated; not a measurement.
{"formula": "TaMn2", "space_group": "Fd-3m", "property": "a calculation that gave no result", "of": {"calculation": "magnetocrystalline anisotropy", "settings": {"functional": "r2SCAN", "self-consistent": false}}, "method": {"name": "magnetocrystalline anisotropy, for the crystal as relaxed in r²SCAN", "program": "dft"}, "notes": ["The remaining notes are on the crystal's structure and ground state.", "r²SCAN can give a metal moments that are too large, or that the real one lacks, and can choose the wrong order."], "caution": "The crystal's structure or ground state is in some doubt; see the notes after the results.", "structure": {"origin_choice": 2, "cell": {"a": 6.915}, "sites": [["Ta", "8a", 0.125, 0.125, 0.125], ["Mn", "16d", 0.5, 0.5, 0.5]], "relaxed_in": "r²SCAN", "starting_structure": "a calculated one from the Open Quantum Materials Database"}, "ground_state": {"method": "r²SCAN", "program": "dft", "energy_above_hull_meV_per_atom": 42, "magnetic_order": "antiferromagnetic"}, "notes_on_the_results": {"notes": ["The anisotropy is not settled, since the spins' response to spin–orbit coupling comes out unstable. An unstable response may be the method's fault, or the calculated collinear order may be no minimum.", "The remaining notes are on the crystal's structure and ground state.", "The crystal lies 42 meV per atom above another structure of this formula, one from the Materials Project in space group P6_3/mmc.", "In its magnetic order, a distortion strains the crystal by up to 1.2% and shifts atoms by up to 0.04 Å, which is averaged out in the structure that is given."]}, "run_times": {"this_calculation": ["r²SCAN single point with force-theorem magnetic anisotropy, stopped by an error, 3 runs (12 atoms, 256 k-points, spin-polarised): 60 s to 2.1 min each on 16 vCPUs, summing to 4.7 min."]}}